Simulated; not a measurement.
{"formula": "CaAl2Si2O8", "space_group": "P-1", "property": "point defect", "of": {"defect": "interstitial H"}, "method": {"name": "HSE06 supercell at one k-point, with the atoms held where r²SCAN left them after a search in PBEsol, and corrected for its size", "program": "VASP 6.6.1, with our DFT code for the band gap and the permittivities, and pydefect 0.10.1 for the correction", "known_error": "Hydrogen's levels were 0.09 eV from measured ones on average in eight semiconductors, though in wide gaps it came out deep where a shallow state is also seen."}, "notes": ["Charges from +1 to −1 were calculated, in a supercell of 104 atoms whose images lie 11.4 Å apart. There, at one mean-value k-point, away from Γ, VASP relaxed eleven defect structures with PBEsol, and then, with r²SCAN, the best at each charge that the defect held. A relaxation stops, often at its first step in the second functional, once it is predicted to gain under 4 meV more in the first or 8 meV in the second, and that gain is counted. One that runs out of steps may have up to 50 meV left. The size correction (after Kumagai and Oba) uses a static permittivity of 5.5 to 10.2 by axis.", "Only its likeliest places were calculated, so a lower one may have been missed. Only the nearest neighbours are listed, so longer bonds may be left out.", "The remaining notes are on the crystal's structure and ground state.", "The gap in r²SCAN is typically 20 to 30% too narrow, by our tests."], "caution": "Some of these results are doubtful; see the notes after them.", "structure": {"cell": {"a": 8.149, "b": 8.765, "c": 9.474, "alpha": 89.68, "beta": 82.3, "gamma": 84.89}, "sites": [["Ca", "2i", 0.1892, 0.0816, 0.0767], ["Ca", "2i", 0.2677, 0.4224, 0.5], ["Al", "2i", 0.0238, 0.7778, 0.555], ["Al", "2i", 0.1114, 0.7278, 0.0475], ["Al", "2i", 0.3802, 0.4324, 0.8101], ["Al", "2i", 0.4997, 0.0598, 0.3112], ["Si", "2i", 0.0016, 0.4458, 0.2061], ["Si", "2i", 0.1064, 0.07, 0.706], ["Si", "2i", 0.4044, 0.7607, 0.4459], ["Si", "2i", 0.4762, 0.7462, 0.9544], ["O", "2i", 0.0066, 0.0651, 0.331], ["O", "2i", 0.0088, 0.7002, 0.8982], ["O", "2i", 0.026, 0.12, 0.8703], ["O", "2i", 0.0664, 0.3778, 0.3531], ["O", "2i", 0.089, 0.2071, 0.5901], ["O", "2i", 0.1337, 0.5592, 0.1377], ["O", "2i", 0.1828, 0.4658, 0.7539], ["O", "2i", 0.2282, 0.6983, 0.5108], ["O", "2i", 0.2924, 0.8255, 0.0217], ["O", "2i", 0.295, 0.0102, 0.7122], ["O", "2i", 0.3725, 0.9148, 0.3596], ["O", "2i", 0.3955, 0.2802, 0.9289], ["O", "2i", 0.4329, 0.1314, 0.1536], ["O", "2i", 0.4455, 0.5958, 0.8723], ["O", "2i", 0.4748, 0.2154, 0.4325], ["O", "2i", 0.4974, 0.3887, 0.6414]], "relaxed_in": "r²SCAN", "starting_structure": "a calculated one from the Materials Project"}, "values": {"host_band_gap_eV": 6.72, "stable_charges": [1, -1], "transition_levels": [{"charges": "+1/-1", "above_valence_band_eV": 4.67, "below_conduction_band_eV": 2.06}]}, "ground_state": {"method": "r²SCAN", "program": "our DFT code", "energy_above_hull_meV_per_atom": 4, "magnetic_order": "none"}, "notes_on_the_results": {"notes": ["VASP then ran HSE06 on three of the defect's structures and on the perfect cell, with the atoms held. Those are the states that were stable in r²SCAN or might become so, and the hybrid hasn't tested any other charge. The valence-band top is the perfect cell's highest level, moved by r²SCAN's step from its k-point to the true top, and the gap of 6.7 eV is HSE06's by our DFT code.", "As the Fermi level rises through the gap, the defect's charge goes from +1 to −1. (+1/−1) lies 4.67 eV above the valence-band top and 2.06 eV below the conduction-band bottom. It takes more than one electron at once (negative U), and there the charge 0 lies 1.31 eV higher.", "Counting from the valence-band top, the study from r²SCAN's energies, in the same gap, has (+1/−1) at 4.60 eV.", "At a charge of +1, it has 2 O at 1.15 to 1.36 Å, and one Ca atom has moved 1.3 Å away from it. At a charge of −1, it has 1 Si at 1.66 Å and 1 Al at 1.83 Å, and one Ca atom has moved 0.7 Å towards it.", "HSE06 often makes so wide a gap too narrow, by a few tenths of an eV or, in the widest, by over 2 eV, so levels may lie further from one edge or both than is given, and one just inside the true gap may be missed.", "Another form of this crystal is 4 meV per atom lower, so this one may be unstable to a distortion that this supercell can't hold."]}, "run_times": {"this_property": ["Our DFT code, r²SCAN single point (52 atoms, 16 k-points): 9 s on 16 vCPUs (AMD EPYC).", "Our DFT code, HSE06 single point (52 atoms, 12 k-points): 2.5 min on 32 vCPUs (AMD EPYC).", "Our DFT code, r²SCAN single point with band energies (52 atoms, 36 k-points, bands at 4 k-points): 17 s on 16 vCPUs (AMD EPYC).", "Our DFT code, r²SCAN DFPT Γ-point phonons, permittivity and Born charges with their ground state (52 atoms, 16 k-points, further k-points of its own for the field's response): 9 s on one H100 GPU.", "pydefect, finite-size charge corrections, 13 runs: 2 to 4 s each on 4 vCPUs (AMD EPYC), summing to 34 s.", "Its runs, timed or not, include those on the perfect crystal, and the semilocal search for the defect's structures."]}}